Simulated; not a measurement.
{"material": "CuPd(110) on WO₂(100) (tugarinovite structure)", "family": "metal films on metallic oxides", "design": {"metal": "CuPd(110)", "substrate": "WO2(100)"}, "interface": "CuPd(110) on WO₂(100) (tugarinovite structure)", "metal_structure": "caesium chloride", "model": "A clean film on a clean face, at 0 K. It is strained to a common cell with at least six of its atoms to a layer, and never to a smaller one or a multiple of that, even where the two lattices match, so it usually meets the face at many different sites. The work of adhesion is the work to part them, or twice the metal's surface energy if that is less. The contact angle follows from it by the Young–Dupré equation.", "method": "r²SCAN+rVV10 with PAW at 450 eV, in the DFT code. The learned potential PET-MAD searched for the face's reconstruction and the film's placing, and DFT relaxed the lowest that it found, with the ceramic's lower half held and the film's outer layers rigid. There is no dipole correction. Each material's crystal and surface energy, and an insulator's band edges, were calculated once beforehand, and aren't among this design's timed runs.", "check_against_measurements": {"summary": "No measurement of wetting was found for these crystals, so the values are unchecked. On insulating oxides and halides, the same method's changes were 0.73 J/m² off, against 0.84 for predicting none.", "properties": {}}, "known_limit": "There is no Hubbard U, and no spin unless the metal is a magnet, so the oxide's metal ions at the cut face may be poorly described.", "warnings": ["The film is perfectly ordered, and none of its elements is let gather at a face. Its contact angle is only formal."], "work_of_adhesion_J_per_m2": 1.89, "work_to_part_J_per_m2": 1.89, "work_to_part_before_sides_relax_J_per_m2": 2.33, "work_to_part_by_PET_MAD_J_per_m2": 1.52, "given_back_as_sides_relax_J_per_m2": {"film": 0.06, "ceramic": 0.38}, "contact_angle_degrees": 92, "metal_surface_energy_J_per_m2": 1.95, "ceramic_surface_energy_mean_of_both_faces_J_per_m2": 1.91, "first_layer_above_highest_ceramic_atom_angstrom": 1.92, "first_layer_to_nearest_ceramic_atom": {"Cu–O": {"least_angstrom": 1.98, "mean_angstrom": 2.49, "film_atoms": 9, "film_atoms_near_the_least": 4, "near_means_within_angstrom": 0.35}, "Cu–W": {"least_angstrom": 2.67, "mean_angstrom": 2.92, "film_atoms": 9, "film_atoms_near_the_least": 7, "near_means_within_angstrom": 0.35}, "Pd–O": {"least_angstrom": 2.11, "mean_angstrom": 2.54, "film_atoms": 9, "film_atoms_near_the_least": 4, "near_means_within_angstrom": 0.35}, "Pd–W": {"least_angstrom": 2.64, "mean_angstrom": 2.91, "film_atoms": 9, "film_atoms_near_the_least": 6, "near_means_within_angstrom": 0.35}}, "in_the_top_angstrom_of_a_cell_of_the_bare_face": "2 O and 2 W", "area_angstrom2": 110.9, "film_principal_strains": [0.015, -0.0241], "angle_as_laid_between_film_shortest_in_plane_bond_and_face_shortest_repeat_degrees": 30.0, "k_mesh": [3, 2, 1], "crystals": ["WO₂ is indexed in P21/c, with a = 5.550 Å, b = 4.898 Å, c = 5.660 Å, β = 120.7°, as DFT relaxed it. It started from the Crystallography Open Database's entry 1548686, which PET-MAD relaxed first.", "CuPd is indexed in Pm-3m, with a = 2.966 Å, as DFT relaxed it. It started from the Crystallography Open Database's entry 9008813, which PET-MAD relaxed first."], "structure_relaxed_by_PET_MAD": {"cell_angstrom": [[-9.797, 0.0, 0.0], [-4.898, -11.32, 0.0], [0.0, 0.0, 27.591]], "elements": ["O", "O", "O", "O", "O", "O", "O", "O", "W", "W", "W", "W", "W", "W", "W", "W", "O", "O", "O", "O", "O", "O", "O", "O", "O", "O", "O", "O", "O", "O", "O", "O", "W", "W", "W", "W", "W", "W", "W", "W", "O", "O", "O", "O", "O", "O", "O", "O", "O", "O", "O", "O", "O", "O", "O", "O", "W", "W", "W", "W", "W", "W", "W", "W", "O", "O", "O", "O", "O", "O", "O", "O", "O", "O", "O", "O", "O", "O", "O", "O", "W", "W", "W", "W", "W", "W", "W", "W", "O", "O", "O", "O", "O", "O", "O", "O", "Pd", "Pd", "Pd", "Pd", "Pd", "Pd", "Pd", "Pd", "Pd", "Cu", "Cu", "Cu", "Cu", "Cu", "Cu", "Cu", "Cu", "Cu", "Pd", "Pd", "Pd", "Pd", "Pd", "Pd", "Pd", "Pd", "Pd", "Cu", "Cu", "Cu", "Cu", "Cu", "Cu", "Cu", "Cu", "Cu", "Pd", "Pd", "Pd", "Pd", "Pd", "Pd", "Pd", "Pd", "Pd", "Cu", "Cu", "Cu", "Cu", "Cu", "Cu", "Cu", "Cu", "Cu", "Pd", "Pd", "Pd", "Pd", "Pd", "Pd", "Pd", "Pd", "Pd", "Cu", "Cu", "Cu", "Cu", "Cu", "Cu", "Cu", "Cu", "Cu"], "positions_angstrom": [[-6.232, -0.671, 5.501], [-1.334, -0.671, 5.501], [-6.232, -6.331, 5.501], [-11.131, -6.331, 5.501], [-6.015, -3.501, 5.5], [-10.913, -3.501, 5.5], [-6.015, -9.161, 5.5], [-10.913, -9.161, 5.5], [-5.044, -5.108, 6.256], [-9.942, -5.108, 6.256], [-5.044, -10.768, 6.256], [-9.942, -10.768, 6.256], [-7.203, -2.277, 6.255], [-2.304, -2.277, 6.255], [-7.203, -7.937, 6.255], [-12.101, -7.937, 6.255], [-8.447, -3.809, 6.683], [-3.549, -3.809, 6.683], [-8.447, -9.469, 6.683], [-13.346, -9.469, 6.683], [-8.698, -0.98, 6.681], [-3.8, -0.98, 6.681], [-8.698, -6.64, 6.681], [-3.8, -6.64, 6.681], [-6.266, -1.811, 7.868], [-1.368, -1.811, 7.868], [-6.266, -7.471, 7.868], [-11.165, -7.471, 7.868], [-5.981, -4.642, 7.869], [-10.879, -4.642, 7.869], [-5.981, -10.301, 7.869], [-10.879, -10.301, 7.869], [-7.413, -3.4, 8.403], [-2.514, -3.4, 8.403], [-7.413, -9.06, 8.403], [-12.311, -9.06, 8.403], [-9.732, -0.57, 8.404], [-4.834, -0.57, 8.404], [-9.732, -6.23, 8.404], [-4.834, -6.23, 8.404], [-8.828, -2.239, 9.163], [-3.93, -2.239, 9.163], [-8.828, -7.898, 9.163], [-3.93, -7.898, 9.163], [-8.316, -5.069, 9.163], [-3.418, -5.069, 9.163], [-8.316, -10.728, 9.163], [-13.215, -10.728, 9.163], [-6.387, -3.397, 10.195], [-1.494, -3.397, 10.2], [-6.385, -9.064, 10.195], [-11.282, -9.062, 10.2], [-5.857, -0.567, 10.201], [-0.958, -0.572, 10.198], [-5.858, -6.227, 10.198], [-10.756, -6.227, 10.2], [-4.947, -2.266, 11.008], [-9.842, -2.27, 11.013], [-4.938, -7.927, 10.999], [-9.827, -7.922, 11.01], [-7.307, -5.094, 11.008], [-2.416, -5.093, 10.997], [-7.309, -10.756, 11.001], [-12.2, -10.754, 11.007], [-8.738, -3.848, 11.488], [-3.854, -3.855, 11.503], [-8.728, -9.51, 11.505], [-13.628, -9.509, 11.49], [-8.406, -1.022, 11.505], [-3.519, -1.016, 11.494], [-8.389, -6.686, 11.498], [-3.504, -6.681, 11.496], [-6.246, -4.656, 12.601], [-11.16, -4.665, 12.595], [-6.257, -10.322, 12.616], [-11.163, -10.322, 12.652], [-6.008, -1.846, 12.619], [-1.103, -1.83, 12.624], [-5.983, -7.497, 12.614], [-10.879, -7.489, 12.634], [-7.431, -0.587, 13.254], [-2.522, -0.567, 13.24], [-7.389, -6.236, 13.268], [-12.306, -6.237, 13.238], [-9.757, -3.42, 13.26], [-4.844, -3.414, 13.266], [-9.74, -9.062, 13.241], [-4.834, -9.071, 13.23], [-8.451, -2.165, 13.814], [-3.52, -2.154, 13.765], [-8.376, -7.824, 13.821], [-3.502, -7.829, 13.766], [-8.732, -5.004, 13.749], [-3.828, -4.99, 13.829], [-8.762, -10.666, 13.849], [-13.654, -10.668, 13.792], [-16.961, -10.118, 15.679], [-15.607, -6.131, 15.632], [-18.762, -13.688, 15.837], [-14.393, -11.119, 15.822], [-12.753, -7.54, 15.853], [-11.05, -3.675, 15.687], [-10.169, -8.571, 15.812], [-8.412, -4.977, 15.86], [-11.543, -12.496, 15.777], [-16.45, -12.552, 15.76], [-15.026, -8.604, 15.827], [-13.264, -4.97, 15.785], [-13.808, -13.659, 15.776], [-12.127, -10.048, 15.768], [-10.709, -6.126, 15.624], [-19.316, -11.062, 15.726], [-17.632, -7.617, 15.77], [-16.022, -3.658, 15.658], [-17.914, -11.849, 17.859], [-16.316, -8.057, 17.917], [-14.654, -4.28, 17.853], [-15.17, -13.096, 17.89], [-13.577, -9.326, 17.898], [-11.947, -5.571, 17.874], [-10.815, -10.588, 17.893], [-9.233, -6.813, 17.859], [-7.564, -3.055, 17.867], [-15.755, -10.58, 17.896], [-14.162, -6.785, 17.84], [-12.444, -3.055, 17.865], [-12.991, -11.849, 17.861], [-11.415, -8.072, 17.959], [-9.778, -4.285, 17.893], [-18.443, -9.34, 17.792], [-16.82, -5.566, 17.886], [-20.086, -13.105, 17.933], [-17.102, -9.954, 19.994], [-15.469, -6.18, 19.994], [-18.735, -13.727, 19.994], [-14.381, -11.212, 19.994], [-12.748, -7.438, 19.994], [-11.115, -3.665, 19.994], [-10.026, -8.696, 19.994], [-8.394, -4.923, 19.994], [-11.659, -12.469, 19.994], [-16.558, -12.469, 19.994], [-14.925, -8.696, 19.994], [-13.292, -4.923, 19.994], [-13.836, -13.727, 19.994], [-12.204, -9.954, 19.994], [-10.571, -6.18, 19.994], [-19.279, -11.212, 19.994], [-17.646, -7.438, 19.994], [-16.014, -3.665, 19.994], [-17.918, -11.84, 22.091], [-16.286, -8.067, 22.091], [-14.653, -4.294, 22.091], [-15.197, -13.098, 22.091], [-13.564, -9.325, 22.091], [-11.931, -5.552, 22.091], [-10.843, -10.583, 22.091], [-9.21, -6.809, 22.091], [-7.577, -3.036, 22.091], [-15.741, -10.583, 22.091], [-14.108, -6.809, 22.091], [-12.476, -3.036, 22.091], [-13.02, -11.84, 22.091], [-11.387, -8.067, 22.091], [-9.754, -4.294, 22.091], [-18.463, -9.325, 22.091], [-16.83, -5.552, 22.091], [-20.096, -13.098, 22.091]]}, "structure_relaxed_by_DFT": {"cell_angstrom": [[-9.797, 0.0, 0.0], [-4.898, -11.32, 0.0], [0.0, 0.0, 27.591]], "elements": ["O", "O", "O", "O", "O", "O", "O", "O", "W", "W", "W", "W", "W", "W", "W", "W", "O", "O", "O", "O", "O", "O", "O", "O", "O", "O", "O", "O", "O", "O", "O", "O", "W", "W", "W", "W", "W", "W", "W", "W", "O", "O", "O", "O", "O", "O", "O", "O", "O", "O", "O", "O", "O", "O", "O", "O", "W", "W", "W", "W", "W", "W", "W", "W", "O", "O", "O", "O", "O", "O", "O", "O", "O", "O", "O", "O", "O", "O", "O", "O", "W", "W", "W", "W", "W", "W", "W", "W", "O", "O", "O", "O", "O", "O", "O", "O", "Pd", "Pd", "Pd", "Pd", "Pd", "Pd", "Pd", "Pd", "Pd", "Cu", "Cu", "Cu", "Cu", "Cu", "Cu", "Cu", "Cu", "Cu", "Pd", "Pd", "Pd", "Pd", "Pd", "Pd", "Pd", "Pd", "Pd", "Cu", "Cu", "Cu", "Cu", "Cu", "Cu", "Cu", "Cu", "Cu", "Pd", "Pd", "Pd", "Pd", "Pd", "Pd", "Pd", "Pd", "Pd", "Cu", "Cu", "Cu", "Cu", "Cu", "Cu", "Cu", "Cu", "Cu", "Pd", "Pd", "Pd", "Pd", "Pd", "Pd", "Pd", "Pd", "Pd", "Cu", "Cu", "Cu", "Cu", "Cu", "Cu", "Cu", "Cu", "Cu"], "positions_angstrom": [[-6.232, -0.671, 5.501], [-1.334, -0.671, 5.501], [-6.232, -6.331, 5.501], [-11.131, -6.331, 5.501], [-6.015, -3.501, 5.5], [-10.913, -3.501, 5.5], [-6.015, -9.161, 5.5], [-10.913, -9.161, 5.5], [-5.044, -5.108, 6.256], [-9.942, -5.108, 6.256], [-5.044, -10.768, 6.256], [-9.942, -10.768, 6.256], [-7.203, -2.277, 6.255], [-2.304, -2.277, 6.255], [-7.203, -7.937, 6.255], [-12.101, -7.937, 6.255], [-8.447, -3.809, 6.683], [-3.549, -3.809, 6.683], [-8.447, -9.469, 6.683], [-13.346, -9.469, 6.683], [-8.698, -0.98, 6.681], [-3.8, -0.98, 6.681], [-8.698, -6.64, 6.681], [-3.8, -6.64, 6.681], [-6.266, -1.811, 7.868], [-1.368, -1.811, 7.868], [-6.266, -7.471, 7.868], [-11.165, -7.471, 7.868], [-5.981, -4.642, 7.869], [-10.879, -4.642, 7.869], [-5.981, -10.301, 7.869], [-10.879, -10.301, 7.869], [-7.413, -3.4, 8.403], [-2.514, -3.4, 8.403], [-7.413, -9.06, 8.403], [-12.311, -9.06, 8.403], [-9.732, -0.57, 8.404], [-4.834, -0.57, 8.404], [-9.732, -6.23, 8.404], [-4.834, -6.23, 8.404], [-8.828, -2.239, 9.163], [-3.93, -2.239, 9.163], [-8.828, -7.898, 9.163], [-3.93, -7.898, 9.163], [-8.316, -5.069, 9.163], [-3.418, -5.069, 9.163], [-8.316, -10.728, 9.163], [-13.215, -10.728, 9.163], [-6.393, -3.376, 10.206], [-1.5, -3.374, 10.207], [-6.391, -9.041, 10.209], [-11.288, -9.04, 10.213], [-5.857, -0.547, 10.209], [-0.958, -0.546, 10.211], [-5.856, -6.203, 10.205], [-10.753, -6.207, 10.207], [-4.946, -2.249, 10.996], [-9.847, -2.246, 10.99], [-4.943, -7.907, 10.987], [-9.83, -7.9, 10.995], [-7.307, -5.077, 10.987], [-2.416, -5.075, 10.985], [-7.312, -10.737, 10.996], [-12.204, -10.737, 10.996], [-8.749, -3.845, 11.492], [-3.861, -3.85, 11.507], [-8.739, -9.504, 11.51], [-13.645, -9.509, 11.498], [-8.401, -1.018, 11.51], [-3.518, -1.009, 11.507], [-8.384, -6.678, 11.504], [-3.5, -6.675, 11.501], [-6.281, -4.633, 12.616], [-11.185, -4.63, 12.603], [-6.285, -10.286, 12.63], [-11.186, -10.29, 12.651], [-5.989, -1.816, 12.624], [-1.083, -1.798, 12.624], [-5.965, -7.458, 12.616], [-10.857, -7.454, 12.63], [-7.426, -0.571, 13.228], [-2.517, -0.554, 13.217], [-7.394, -6.22, 13.237], [-12.312, -6.218, 13.202], [-9.762, -3.403, 13.212], [-4.856, -3.392, 13.234], [-9.748, -9.041, 13.209], [-4.842, -9.049, 13.204], [-8.434, -2.196, 13.793], [-3.502, -2.187, 13.748], [-8.344, -7.866, 13.798], [-3.453, -7.88, 13.729], [-8.772, -5.036, 13.724], [-3.87, -5.035, 13.8], [-8.813, -10.713, 13.815], [-13.678, -10.695, 13.767], [-16.966, -10.124, 15.672], [-15.589, -6.183, 15.608], [-18.752, -13.715, 15.799], [-14.399, -11.161, 15.785], [-12.748, -7.566, 15.797], [-11.041, -3.696, 15.665], [-10.154, -8.618, 15.783], [-8.4, -5.006, 15.804], [-11.552, -12.51, 15.731], [-16.46, -12.58, 15.752], [-15.005, -8.64, 15.82], [-13.259, -4.997, 15.739], [-13.784, -13.696, 15.739], [-12.144, -10.071, 15.772], [-10.686, -6.159, 15.648], [-19.311, -11.087, 15.685], [-17.643, -7.641, 15.744], [-16.014, -3.691, 15.68], [-17.914, -11.851, 17.806], [-16.309, -8.064, 17.866], [-14.628, -4.31, 17.805], [-15.149, -13.113, 17.832], [-13.563, -9.348, 17.852], [-11.944, -5.567, 17.821], [-10.798, -10.608, 17.839], [-9.221, -6.826, 17.813], [-7.563, -3.065, 17.822], [-15.742, -10.599, 17.853], [-14.138, -6.82, 17.804], [-12.434, -3.043, 17.825], [-12.976, -11.854, 17.816], [-11.41, -8.074, 17.902], [-9.762, -4.31, 17.845], [-18.433, -9.35, 17.764], [-16.809, -5.566, 17.831], [-20.077, -13.136, 17.878], [-17.091, -9.963, 19.929], [-15.458, -6.19, 19.929], [-18.724, -13.736, 19.929], [-14.37, -11.221, 19.929], [-12.737, -7.447, 19.929], [-11.104, -3.674, 19.929], [-10.016, -8.705, 19.929], [-8.383, -4.932, 19.929], [-11.648, -12.478, 19.929], [-16.547, -12.478, 19.929], [-14.914, -8.705, 19.929], [-13.281, -4.932, 19.929], [-13.826, -13.736, 19.929], [-12.193, -9.963, 19.929], [-10.56, -6.19, 19.929], [-19.268, -11.221, 19.929], [-17.636, -7.447, 19.929], [-16.003, -3.674, 19.929], [-17.908, -11.85, 22.026], [-16.275, -8.076, 22.026], [-14.642, -4.303, 22.026], [-15.186, -13.107, 22.026], [-13.553, -9.334, 22.026], [-11.921, -5.561, 22.026], [-10.832, -10.592, 22.026], [-9.199, -6.818, 22.026], [-7.566, -3.045, 22.026], [-15.731, -10.592, 22.026], [-14.098, -6.818, 22.026], [-12.465, -3.045, 22.026], [-13.009, -11.85, 22.026], [-11.376, -8.076, 22.026], [-9.744, -4.303, 22.026], [-18.452, -9.334, 22.026], [-16.819, -5.561, 22.026], [-20.085, -13.107, 22.026]]}, "run_times": ["search of a film's placings with PET-MAD (168 atoms): 80 s on 16 vCPUs (Intel Xeon).", "r²SCAN+rVV10 relaxation of a slab, 5 runs (72 to 168 atoms): 29 to 362 s each on 16 vCPUs (AMD EPYC, Intel Xeon)."]}